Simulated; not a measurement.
{"formula": "Ti2C", "space_group": "Fd-3m", "property": "thermal expansion", "method": {"name": "the quasi-harmonic approximation to first order (Grüneisen's relation), by finite displacements in r²SCAN", "program": "The DFT code for the forces and stresses, with our own scripts for the phonons and their sums", "known_error": "In our test of r²SCAN on 24 metals, mostly elements, the mean coefficient near 300 K was typically 10% from the measured one, and nine in ten were within 27%."}, "notes": ["The phonons are frozen waves at 3 special wavevectors, in supercells of up to 48 atoms, with the crystal pulled and pushed by up to 0.8%.", "The modes and the stiffness are kept as at 0 K, so above 300 K a real crystal's coefficient usually rises further than these do.", "The full quasi-harmonic approximation, which lets the crystal soften as it swells and here, as a simplification, takes each frequency as a straight line in the strain, is no surer than the first order.", "The listed modes are at the volume of 0 K, and their Grüneisen parameters are for pressure from all sides. A single mode's is less sure than a group's, above all at a low frequency.", "Left out are defects, melting and other changes of phase, and any anharmonicity beyond the modes' shift with strain.", "A mean coefficient is over the directions, and at one temperature unless a range is named. The bulk moduli are Reuss's bound. Those at 0 and 300 K are the static lattice's at those temperatures' volumes, so they have only the softening that comes from swelling. The modes are grouped by frequency, and their Grüneisen parameters are weighted by heat capacity. Those, the thermal pressures and any compliances are at the volume of 0 K with zero-point motion, and the mean coefficient is the thermal pressure over three times the modulus there.", "Wavevectors q are in the reciprocal axes of the conventional cell."], "values": {"mean_linear_expansion_at_300_K_1e-6_per_K": 4.6, "mean_linear_expansion_by_temperature_1e-6_per_K": {"100 K": 1.6, "200 K": 3.6, "300 K": 4.6, "400 K": 5.1, "500 K": 5.4, "700 K": 5.7, "1000 K": 5.7, "1300 K": 5.7}, "mean_linear_expansion_from_300_to_1000_K_1e-6_per_K": 5.5, "fully_quasi_harmonic_expansion_at_300_K_1e-6_per_K": 4.7, "electrons_part_of_expansion_1e-6_per_K": -0.1, "mean_gruneisen_parameter_at_300_K": 0.84, "mean_frequency_by_third_of_the_modes_cm-1": {"lowest": 203, "middle": 296, "highest": 629}, "gruneisen_parameter_by_third_of_the_modes": {"lowest": 1.0, "middle": 0.7, "highest": 0.9}, "part_of_mean_expansion_by_third_of_the_modes_1e-6_per_K": {"lowest": 2.1, "middle": 1.5, "highest": 1.1}, "thermal_pressure_at_300_K_MPa_per_K": 2.0, "zero_point_swelling_percent_of_volume": 0.52, "volume_at_300_K_Å3_per_atom": 13.45, "density_at_300_K_g_per_cm3": 4.44, "static_bulk_modulus_GPa": 147, "bulk_modulus_at_0_K_GPa": 144, "bulk_modulus_at_300_K_GPa": 143, "heat_capacity_at_constant_pressure_at_300_K_J_per_K_mol_atoms": 19.2, "specific_heat_at_300_K_J_per_g_K": 0.534, "electrons_part_of_heat_capacity_J_per_K_mol_atoms": 0.3, "calculated_wavevectors": [{"at": "q = (1/2, 0, 0)", "percent_of_zone": 25.0, "modes_as_cm-1_and_gruneisen_parameter": [[96, 0.9], [96, 0.9], [125, 1.4], [199, 0.61], [199, 0.61], [224, 1.03], [233, 0.73], [234, 0.86], [234, 0.86], [235, 1.12], [254, 1.2], [254, 1.2], [259, 1.09], [262, 0.61], [265, 0.85], [265, 0.81], [271, 0.5], [271, 0.5], [284, 0.64], [322, 0.68], [334, 0.92], [334, 0.92], [343, 0.9], [351, 0.52], [582, 1.02], [582, 1.02], [585, 1.03], [596, 0.93], [596, 0.93], [599, 0.91], [609, 0.99], [612, 1.0], [693, 0.87], [693, 0.86], [693, 0.86], [711, 0.96]]}, {"at": "q = (1/2, 1/2, 0)", "percent_of_zone": 50.0, "modes_as_cm-1_and_gruneisen_parameter": [[99, 0.7], [132, 0.9], [165, 1.3], [179, 0.29], [196, 0.63], [204, 0.97], [213, 0.95], [240, 0.94], [247, 1.0], [250, 1.41], [250, 1.29], [253, 1.24], [259, 0.61], [263, 0.94], [265, 0.74], [267, 0.79], [279, 0.68], [281, 0.53], [281, 0.67], [310, 0.67], [331, 0.85], [334, 0.93], [341, 0.75], [345, 0.62], [581, 1.03], [585, 0.94], [587, 1.0], [595, 0.94], [596, 0.97], [603, 1.0], [604, 0.94], [609, 0.99], [693, 0.88], [695, 0.85], [696, 0.86], [708, 0.94]]}, {"at": "W", "percent_of_zone": 25.0, "modes_as_cm-1_and_gruneisen_parameter": [[158, 0.8], [158, 0.8], [172, 0.94], [172, 0.94], [199, 0.89], [199, 0.89], [215, 1.06], [215, 1.06], [247, 1.17], [247, 1.17], [254, 1.33], [254, 1.33], [264, 0.95], [264, 0.95], [264, 0.67], [264, 0.67], [283, 0.55], [283, 0.55], [295, 0.65], [295, 0.65], [326, 0.75], [326, 0.75], [341, 0.68], [341, 0.68], [586, 0.94], [586, 0.94], [589, 1.01], [589, 1.01], [601, 0.98], [601, 0.98], [602, 0.98], [602, 0.98], [696, 0.86], [696, 0.86], [700, 0.91], [700, 0.91]]}]}, "structure": {"origin_choice": 2, "cell": {"a": 8.621}, "sites": [["Ti", "32e", 0.2437, 0.2437, 0.2437], ["C", "16c", 0, 0, 0]], "relaxed_in": "r²SCAN", "starting_structure": "a calculated one from the Materials Project"}, "ground_state": {"method": "r²SCAN", "program": "dft", "energy_above_hull_meV_per_atom": 5, "magnetic_order": "none"}, "notes_on_the_results": {"notes": ["As a check, a set that samples the zone more coarsely (2 special wavevectors, in supercells of up to 24 atoms) gives a mean coefficient of 4.6 × 10⁻⁶/K and a mean Grüneisen parameter of 0.84. Both sets were chosen by the learned potentials PET-OMAD and PET-MAD, which give 1.4 and 8.4 × 10⁻⁶/K for the mean coefficient, on structures that the potentials relaxed and DFT didn't.", "In the coarser set of wavevectors, the Grüneisen parameters of the groups of modes differ by up to 0.02, and their mean frequencies by up to 1%.", "No mode at these wavevectors has a negative Grüneisen parameter.", "In DFT the crystal has no imaginary mode at the wavevectors that were calculated for these numbers, near the volume that zero-point motion gives it. The electrons are smeared by 0.25 eV, which can hide an instability that comes from states near the Fermi level. The crystal is stable throughout the zone in the learned potentials PET-OMAD, PET-MAD and PET-OMat, on structures that the potentials relaxed and DFT didn't.", "A separate calculation of its harmonic spectrum, by frozen waves, found no imaginary mode at its own wavevectors."]}, "run_times": {"this_property": ["The learned potential PET-OMAD, relaxation, and quasi-harmonic phonons in supercells (12-atom unit cell): 52 s on 4 vCPUs (AMD EPYC).", "The learned potential PET-MAD, relaxation, and quasi-harmonic phonons in supercells (12-atom unit cell): 62 s on 4 vCPUs (AMD EPYC).", "The learned potential PET-OMat, relaxation, and quasi-harmonic phonons in supercells (12-atom unit cell): 50 s on 4 vCPUs (AMD EPYC).", "r²SCAN single point, 8 runs (12 atoms, 7×7×7 k-mesh): 10 to 13 s each on 4 vCPUs (AMD EPYC), summing to 87 s.", "r²SCAN single point, 40 runs: from 22 s (24 atoms, 96 k-points) to 84 s (48 atoms, 48 k-points, 526 eV cutoff) on 16 vCPUs (AMD EPYC), summing to 35 min.", "Together these used 9.6 vCPU-hours."]}}